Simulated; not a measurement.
{"formula": "Co4NiAl5", "space_group": "P4/mmm", "property": "magnetic moments under pressure", "method": {"name": "r²SCAN, from cells of slightly less and more volume with the shape and atoms relaxed, at 0 K", "program": "dft", "known_error": "In our tests of r²SCAN on three strongly magnetic metals, the net moment's fall with pressure was within 12% of the measured one in two of them, but three times too small in YFe₂, and in 29 crystals whose d ln m/d ln V was 1 or more, another meta-GGA found no magnetic order in half, and typically differed by a factor of two in the rest."}, "notes": ["The remaining notes are on the crystal's structure and ground state.", "r²SCAN puts the magnetic metals Cr, Fe and Co too low in energy beside many of their compounds, so one that has been made can seem unstable, most of all where that element is among its competing phases.", "r²SCAN can give a metal moments that are too large, or that the real one lacks, and can choose the wrong order."], "caution": "The crystal's structure or ground state is in some doubt; see the notes after the results.", "structure": {"cell": {"a": 2.841, "c": 14.212}, "sites": [["Co", "2g", 0, 0, 0.1998], ["Co", "2g", 0, 0, 0.4002], ["Ni", "1a", 0, 0, 0], ["Al", "1d", 0.5, 0.5, 0.5], ["Al", "2h", 0.5, 0.5, 0.1021], ["Al", "2h", 0.5, 0.5, 0.3009]], "relaxed_in": "r²SCAN", "starting_structure": "a calculated one from the Alexandria database"}, "values": {"log_moment_slope_with_log_volume": 3.12, "hydrostatic_bulk_modulus_GPa": 178}, "ground_state": {"method": "r²SCAN", "program": "dft", "energy_above_hull_meV_per_atom": 4, "magnetic_order": "antiferromagnetic"}, "notes_on_the_results": {"notes": ["With 2% less and more volume (steps of 0.02 in ln V), and the shape and atoms relaxed, in the same magnetic order, the pressure changes by +3.73 and −3.40 GPa, which is a bulk modulus of 178 GPa. Each 1% of volume changes a by 0.33% and c by 0.35%.", "The integral of the spin density's size, which is 0.33 μB per atom, changes by −6.10% when squeezed and by +6.38% when stretched, so d ln m/d ln V is 3.12.", "The remaining notes are on the crystal's structure and ground state.", "In its magnetic order, a distortion strains the crystal by up to 1.1%, which is averaged out in the structure that is given."]}, "run_times": {"this_property": ["r²SCAN relaxation in a fixed cell, 6 runs (20 atoms, 420 k-points, spin-polarised): from 28 s (2 steps) to 43 s (3 steps) on 16 vCPUs (AMD EPYC), summing to 3.3 min."]}}